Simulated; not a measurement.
{"formula": "CaLa4Cu6S10", "space_group": "P-1", "property": "band gap under pressure", "method": {"name": "r²SCAN, from cells of slightly less and more volume with the shape and atoms relaxed, at 0 K", "program": "dft", "known_error": "In our tests of r²SCAN on nine mostly stiff crystals without moments, the gap's dE/d ln V was on average 1.0 eV from the measured one and its dE/dP 7 meV per GPa, though a soft crystal's error per GPa can be many times that."}, "notes": ["The remaining notes are on the crystal's structure and ground state.", "r²SCAN puts Cu's and Ag's filled d levels too high, so such a compound's gap is typically 0.6 to 1.1 eV too narrow, and can close."], "caution": "Some of these results are doubtful; see the notes after them.", "structure": {"cell": {"a": 6.647, "b": 7.354, "c": 8.931, "alpha": 95.66, "beta": 105.8, "gamma": 90.33}, "sites": [["Ca", "1a", 0, 0, 0], ["La", "2i", 0.2265, 0.4273, 0.3314], ["La", "2i", 0.4354, 0.0902, 0.7446], ["Cu", "2i", 0.0607, 0.8335, 0.4505], ["Cu", "2i", 0.161, 0.3958, 0.9274], ["Cu", "2i", 0.2725, 0.6993, 0.8476], ["S", "2i", 0.0318, 0.9046, 0.7042], ["S", "2i", 0.1774, 0.407, 0.6723], ["S", "2i", 0.1942, 0.6781, 0.0864], ["S", "2i", 0.3786, 0.207, 0.0778], ["S", "2i", 0.4131, 0.7711, 0.4989]], "relaxed_in": "r²SCAN", "starting_structure": "a guess, made by putting other elements into another crystal's structure, and relaxing or resizing it with learned potentials"}, "values": {"gap_slope_with_pressure_meV_per_GPa": -2.8, "gap_slope_with_log_volume_eV": 0.21, "least_direct_gap_slope_with_log_volume_eV": -0.59, "hydrostatic_bulk_modulus_GPa": 75.5}, "ground_state": {"method": "r²SCAN", "program": "dft", "energy_above_hull_meV_per_atom": 4, "band_gap_eV": 1.79, "magnetic_order": "none"}, "notes_on_the_results": {"notes": ["With 2% less and more volume (steps of 0.02 in ln V), and the shape and atoms relaxed, the pressure changes by +1.58 and −1.44 GPa, which is a bulk modulus of 75.5 GPa. Each 1% of volume changes a by 0.44%, b by 0.24% and c by 0.32%, and the angles too.", "The r²SCAN gap changes by −6 meV when squeezed and by +2 meV when stretched, so dE/d ln V is 0.21 eV and dE/dP is −2.8 meV per GPa. The two sides differ, so that slope is rough.", "The least direct gap changes by +10 meV when squeezed and by −14 meV when stretched, so its dE/d ln V is −0.59 eV and its dE/dP is 7.9 meV per GPa.", "A slope of under 1 eV in the volume is within the method's error, so even its sign is unsure."]}, "run_times": {"this_property": ["r²SCAN relaxation in a fixed cell, 11 runs (21 atoms, 96 k-points): from 39 s (4 steps) to 60 s (5 steps) on 16 vCPUs (AMD EPYC), summing to 8.9 min.", "r²SCAN single point with band energies, 3 runs (21 atoms, bands at 51 k-points): from 14 s (30 k-points) to 18 s (24 k-points) on 16 vCPUs (AMD EPYC), summing to 48 s.", "Together these used 2.6 vCPU-hours."]}}